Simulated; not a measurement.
{"material": "amorphous SiO₂/largely crystalline HfO₂ with an oxide layer of 75% Ta and 25% Nb", "family": "dipole layers between amorphous silica and largely crystalline hafnia", "design": {"dopant": "Ta", "codopant": "Nb", "share": 25}, "added_cations_1e14_per_cm2": {"Nb": 1.81, "Ta": 5.44}, "method": "Learned potentials made this structure. NEP89 quenched the two films, and PET-MAD relaxed them, and then, with every mass set to 25 u, melted the middle of the stack at 5000 K, held it at 3200 K for 4.5 ps, cooled it to 1400 K in 9 ps and then to 100 K, and relaxed it. r²SCAN at 500 eV (PAW, Γ point, dipole correction) then relaxed it for up to 12 steps, towards 0.12 eV/Å. Atoms tagged 0 stayed where the potentials put them, and those tagged 2 moved as one body. The undoped stacks' and crystalline oxides' values were calculated beforehand in the DFT code, with the same PAW files. A threshold shift is the vacuum step of a blank, which is the same stack with a layer of HfO₂, less this stack's.", "check_against_measurements": "This method missed its check: for six elements, differences between mean shifts were 0.32 V off, where 0.25 was allowed and predicting no change gives 0.44. That supports a large change's direction, and not its size. The other quantities are unchecked. No measured shift was compared for Nb.", "limits": "There is no silicon channel, gate metal or fixed charge, and the layer was put at the interface by hand. The potentials have no explicit long-range electrostatics. PET-MAD's energies favour large dipoles more than r²SCAN's do, so it probably exaggerates differences between layers. The slab's free faces can set its gap. The melt's height is fixed by an assumed volume for each oxide, which the added thickness mostly repeats.", "note": "This is one small glass. Its step scatters from glass to glass by 0.6 to 1.2 V, depending on the layer, so only the mean of many is a prediction. A state's shares are as the DFT code divides it among the atoms, and another division would give other shares.", "zero_of_the_shifts": "The blank only adds HfO₂ to HfO₂, which should shift nothing, yet its vacuum step lies 0.26 ± 0.05 V from that of the stack with no layer, for an unknown cause. So the zero of these shifts is unsure by about that much, and those from the blank were mostly more negative than the measured ones. This layer's mean shift is negative from the blank and positive from the stack with no layer, so the calculation doesn't show which way it moves a threshold.", "threshold_shift_of_all_cells_V": {"mean": -0.196, "standard_error": 0.076, "cells": 127, "mean_from_the_stack_with_no_layer": 0.067}, "r2SCAN": {"vacuum_step_hafnia_less_silica_eV": -1.108, "slab_gap_eV": 2.892, "highest_filled_state_shares": {"O": 0.95, "Si": 0.0, "Hf": 0.05, "Ta": 0.0, "Nb": 0.0}, "lowest_empty_state_shares": {"O": 0.31, "Si": 0.01, "Hf": 0.01, "Ta": 0.11, "Nb": 0.56}, "threshold_shift_V": 0.018, "largest_force_left_eV_per_angstrom": 0.112, "dopants": {"Nb": {"effective_coordination_number": 4.4, "oxygen_bond_angstrom": 1.907, "share_of_its_oxygens_on_Si": 0.2, "share_of_its_oxygens_on_Hf": 0.6}, "Ta": {"effective_coordination_number": 4.44, "oxygen_bond_angstrom": 1.901, "share_of_its_oxygens_on_Si": 0.12, "share_of_its_oxygens_on_Hf": 0.58}}, "Si_O_Si_bridges": 46, "oxygens_on_one_Si": 4, "O_O_bonds": 0}, "structure_from_the_learned_potentials": {"cell_angstrom": [10.5, 10.5, 30.0], "elements": "O O O Si O O Si Si O O O O O O Si O O Si Si O O O Si O O Si Si Si Si O O O Si Si O O O O O O O O O Si O Si O O O O O O Si Si Si O Si O Si O Si O O Si O Si Si O O O O O O O Hf Hf O O O Hf O O O Hf O Hf Hf O O O O Hf O Hf O O Hf O Hf O Hf O O Hf O Hf O O O O O O Hf O O O O Hf Hf Hf O O O O O Hf O Hf O O O Hf Hf Hf O O Hf O Hf O O O O O O O Ta O O O Ta O O Nb Ta O O O O Ta O O O Ta O Nb O O Ta O O O", "tags": "0101010001001100011110011111000000101000011100110011001110000000111100112121111221111222211111112111122221221222211122112221111212112112212211211111111111111111111111111111", "positions_angstrom": [[1.491, 1.993, 8.845], [2.291, 4.408, 10.108], [9.067, 2.102, 5.34], [4.765, 9.206, 11.763], [9.126, 8.83, 7.497], [3.289, 5.854, 12.228], [10.117, 4.784, 8.221], [3.852, 3.66, 6.508], [1.049, 8.034, 7.564], [4.611, 8.541, 10.309], [8.272, 7.332, 5.497], [5.706, 0.946, 8.066], [7.473, 2.192, 9.761], [0.332, 10.15, 8.954], [5.2, 6.271, 7.123], [8.322, 10.027, 5.302], [3.523, 3.583, 8.069], [0.725, 0.933, 9.806], [2.206, 5.714, 11.031], [0.765, 5.407, 11.798], [8.804, 9.075, 11.719], [2.605, 4.09, 5.596], [10.39, 8.672, 8.5], [1.702, 0.505, 11.035], [8.952, 6.369, 11.653], [8.546, 2.209, 11.002], [7.566, 10.045, 11.452], [9.753, 4.986, 11.327], [1.323, 4.971, 5.971], [8.034, 4.657, 5.693], [4.728, 7.453, 6.117], [4.507, 6.543, 8.57], [7.152, 0.854, 8.818], [3.943, 8.838, 6.413], [2.443, 7.052, 10.057], [4.949, 4.838, 6.419], [9.95, 4.702, 9.765], [9.481, 3.463, 7.517], [6.614, 1.457, 5.621], [8.233, 0.871, 7.599], [0.058, 4.29, 5.231], [7.285, 10.114, 9.841], [2.736, 1.852, 13.063], [3.692, 7.773, 9.227], [1.112, 4.947, 7.599], [1.286, 8.006, 5.951], [9.94, 1.649, 10.435], [3.549, 2.262, 10.449], [4.82, 10.1, 5.986], [6.773, 6.34, 7.384], [8.419, 6.442, 15.013], [10.148, 7.819, 9.856], [9.26, 3.594, 5.9], [5.319, 1.043, 6.476], [2.689, 3.062, 9.324], [3.904, 8.373, 12.816], [3.045, 1.235, 11.591], [9.29, 6.03, 7.582], [9.034, 8.709, 5.873], [0.013, 8.662, 5.223], [8.076, 6.075, 6.5], [2.578, 8.879, 5.563], [1.52, 6.485, 5.474], [8.101, 0.973, 5.976], [6.323, 9.334, 12.181], [3.782, 6.867, 13.41], [9.723, 7.801, 11.428], [0.451, 8.011, 12.504], [3.565, 8.89, 7.992], [4.25, 2.17, 6.08], [4.249, 0.215, 11.798], [7.95, 1.045, 12.016], [6.851, 5.412, 24.07], [9.698, 3.701, 20.198], [4.139, 5.65, 24.17], [4.232, 9.177, 20.272], [5.268, 9.011, 18.246], [4.356, 5.236, 18.585], [1.202, 0.525, 20.396], [4.256, 1.747, 24.21], [8.163, 0.298, 24.212], [3.011, 4.744, 16.143], [8.095, 1.802, 19.134], [8.429, 7.104, 20.387], [1.808, 10.03, 14.401], [6.92, 7.34, 23.384], [1.357, 3.606, 22.601], [5.217, 7.362, 24.603], [10.437, 3.53, 24.19], [6.165, 0.301, 20.595], [10.459, 7.45, 20.566], [4.611, 3.781, 16.949], [0.506, 2.392, 18.364], [0.578, 8.994, 19.224], [8.439, 1.278, 21.832], [2.191, 6.374, 21.126], [9.513, 9.12, 24.005], [1.919, 3.954, 20.627], [3.776, 5.243, 20.499], [6.105, 3.373, 18.319], [9.749, 1.65, 20.287], [7.98, 8.098, 24.777], [8.266, 6.222, 22.239], [9.129, 5.149, 23.764], [5.646, 1.996, 22.777], [5.393, 2.12, 19.735], [2.67, 2.156, 23.128], [4.849, 5.437, 22.355], [1.493, 6.046, 18.311], [2.285, 5.062, 23.607], [2.934, 0.039, 24.369], [8.438, 9.053, 22.295], [6.341, 3.918, 22.622], [3.862, 7.198, 17.048], [8.733, 3.832, 17.269], [9.432, 10.183, 19.615], [10.212, 6.809, 24.25], [4.128, 8.976, 23.84], [5.615, 6.914, 18.473], [7.462, 10.315, 19.03], [4.586, 3.697, 24.685], [5.447, 0.057, 24.33], [7.974, 3.337, 23.668], [5.968, 0.842, 17.841], [6.928, 5.792, 19.733], [9.413, 6.461, 16.913], [4.434, 3.393, 20.86], [9.34, 1.841, 23.547], [6.97, 3.375, 20.861], [0.161, 0.392, 24.157], [4.69, 7.201, 20.251], [7.898, 4.044, 19.15], [6.783, 0.157, 22.704], [0.585, 5.414, 20.018], [3.476, 2.512, 18.144], [2.832, 7.39, 24.066], [1.642, 0.26, 22.636], [2.514, 8.706, 19.552], [1.249, 6.867, 22.858], [5.754, 8.811, 22.437], [0.324, 1.912, 22.119], [0.042, 5.206, 22.192], [0.791, 8.836, 22.973], [3.292, 9.599, 22.053], [6.684, 0.384, 15.043], [3.79, 0.683, 19.775], [2.853, 1.369, 14.906], [1.439, 2.2, 15.725], [7.224, 8.401, 19.665], [0.624, 7.422, 15.874], [5.517, 10.03, 16.533], [9.328, 1.75, 15.657], [8.044, 9.886, 17.077], [2.207, 1.256, 18.813], [8.461, 0.122, 15.47], [0.291, 4.864, 16.275], [9.608, 9.394, 14.595], [8.892, 3.641, 11.762], [5.243, 6.439, 13.937], [10.352, 3.094, 16.696], [9.274, 5.785, 18.942], [6.044, 8.398, 15.654], [1.604, 10.423, 17.779], [6.601, 6.591, 15.352], [9.937, 8.084, 17.926], [0.863, 8.507, 14.302], [5.924, 5.025, 16.095], [2.557, 7.08, 14.498], [2.323, 6.361, 16.588], [3.847, 10.453, 15.896], [7.336, 6.812, 17.25], [4.242, 2.469, 15.396]]}, "structure_after_r2SCAN": {"cell_angstrom": [10.5, 10.5, 30.0], "elements": "O O O Si O O Si Si O O O O O O Si O O Si Si O O O Si O O Si Si Si Si O O O Si Si O O O O O O O O O Si O Si O O O O O O Si Si Si O Si O Si O Si O O Si O Si Si O O O O O O O Hf Hf O O O Hf O O O Hf O Hf Hf O O O O Hf O Hf O O Hf O Hf O Hf O O Hf O Hf O O O O O O Hf O O O O Hf Hf Hf O O O O O Hf O Hf O O O Hf Hf Hf O O Hf O Hf O O O O O O O Ta O O O Ta O O Nb Ta O O O O Ta O O O Ta O Nb O O Ta O O O", "tags": "0101010001001100011110011111000000101000011100110011001110000000111100112121111221111222211111112111122221221222211122112221111212112112212211211111111111111111111111111111", "positions_angstrom": [[1.491, 1.993, 8.845], [2.24, 4.411, 10.071], [9.067, 2.102, 5.34], [4.772, 9.179, 11.756], [9.126, 8.83, 7.497], [3.248, 5.871, 12.158], [10.117, 4.784, 8.221], [3.852, 3.66, 6.508], [1.049, 8.034, 7.564], [4.59, 8.498, 10.315], [8.272, 7.332, 5.497], [5.706, 0.946, 8.066], [7.516, 2.176, 9.759], [0.296, 10.159, 8.941], [5.2, 6.271, 7.123], [8.322, 10.027, 5.302], [3.523, 3.583, 8.069], [0.741, 0.917, 9.805], [2.155, 5.72, 10.987], [0.73, 5.384, 11.774], [8.815, 9.069, 11.654], [2.605, 4.09, 5.596], [10.39, 8.672, 8.5], [1.776, 0.424, 10.951], [8.907, 6.348, 11.611], [8.563, 2.175, 11.022], [7.552, 10.013, 11.429], [9.716, 4.964, 11.319], [1.323, 4.971, 5.971], [8.034, 4.657, 5.693], [4.728, 7.453, 6.117], [4.507, 6.543, 8.57], [7.152, 0.854, 8.818], [3.943, 8.838, 6.413], [2.395, 7.05, 10.002], [4.949, 4.838, 6.419], [9.91, 4.676, 9.758], [9.481, 3.463, 7.517], [6.614, 1.457, 5.621], [8.233, 0.871, 7.599], [0.058, 4.29, 5.231], [7.25, 10.103, 9.826], [2.689, 1.75, 13.025], [3.673, 7.762, 9.218], [1.112, 4.947, 7.599], [1.286, 8.006, 5.951], [9.988, 1.622, 10.514], [3.541, 2.29, 10.464], [4.82, 10.1, 5.986], [6.773, 6.34, 7.384], [8.304, 6.297, 14.953], [10.148, 7.784, 9.826], [9.26, 3.594, 5.9], [5.319, 1.043, 6.476], [2.68, 3.063, 9.322], [3.889, 8.387, 12.824], [3.075, 1.192, 11.555], [9.29, 6.03, 7.582], [9.034, 8.709, 5.873], [0.013, 8.662, 5.223], [8.076, 6.075, 6.5], [2.578, 8.879, 5.563], [1.52, 6.485, 5.474], [8.101, 0.973, 5.976], [6.337, 9.261, 12.162], [3.714, 6.861, 13.367], [9.694, 7.768, 11.384], [0.417, 7.945, 12.456], [3.565, 8.89, 7.992], [4.25, 2.17, 6.08], [4.32, 0.212, 11.732], [7.931, 1.007, 12.012], [6.59, 5.297, 23.994], [9.486, 3.573, 20.122], [3.878, 5.534, 24.094], [4.007, 9.062, 20.21], [5.085, 8.899, 18.181], [4.171, 5.116, 18.511], [0.993, 0.435, 20.328], [3.994, 1.632, 24.133], [7.902, 0.183, 24.136], [2.86, 4.628, 16.013], [7.856, 1.693, 19.088], [8.206, 6.996, 20.329], [1.663, 9.95, 14.345], [6.659, 7.225, 23.307], [1.096, 3.49, 22.525], [4.956, 7.247, 24.527], [10.175, 3.415, 24.113], [5.921, 0.18, 20.512], [10.236, 7.349, 20.467], [4.438, 3.671, 16.88], [0.318, 2.316, 18.268], [0.362, 8.882, 19.122], [8.191, 1.155, 21.754], [1.949, 6.255, 21.051], [9.252, 9.005, 23.929], [1.7, 3.841, 20.56], [3.548, 5.131, 20.419], [5.923, 3.256, 18.234], [9.516, 1.534, 20.226], [7.718, 7.983, 24.7], [8.005, 6.107, 22.163], [8.868, 5.034, 23.688], [5.385, 1.881, 22.7], [5.164, 2.007, 19.644], [2.408, 2.041, 23.052], [4.588, 5.322, 22.279], [1.293, 5.871, 18.202], [2.023, 4.947, 23.531], [2.672, -0.076, 24.293], [8.177, 8.938, 22.218], [6.08, 3.803, 22.546], [3.679, 7.092, 16.993], [8.584, 3.773, 17.207], [9.232, 10.081, 19.509], [9.951, 6.694, 24.173], [3.867, 8.861, 23.763], [5.42, 6.802, 18.4], [7.249, 10.206, 18.961], [4.325, 3.582, 24.608], [5.186, -0.058, 24.254], [7.713, 3.222, 23.592], [5.764, 0.724, 17.756], [6.719, 5.685, 19.66], [9.264, 6.284, 16.857], [4.217, 3.284, 20.77], [9.079, 1.726, 23.47], [6.749, 3.285, 20.799], [-0.1, 0.277, 24.081], [4.469, 7.084, 20.16], [7.687, 3.935, 19.083], [6.522, 0.042, 22.628], [0.369, 5.295, 19.931], [3.308, 2.409, 18.104], [2.571, 7.275, 23.989], [1.381, 0.145, 22.56], [2.297, 8.604, 19.466], [0.987, 6.752, 22.782], [5.492, 8.696, 22.36], [0.067, 1.799, 22.046], [-0.218, 5.09, 22.102], [0.529, 8.721, 22.896], [3.033, 9.48, 21.971], [6.515, 0.238, 14.958], [3.564, 0.564, 19.704], [2.72, 1.25, 14.866], [1.311, 2.084, 15.68], [7.028, 8.295, 19.59], [0.499, 7.266, 15.787], [5.348, 9.909, 16.455], [9.144, 1.648, 15.559], [7.886, 9.812, 17.009], [1.994, 1.169, 18.748], [8.297, 0.006, 15.384], [0.138, 4.714, 16.106], [9.468, 9.245, 14.552], [8.884, 3.612, 11.774], [5.161, 6.363, 13.856], [10.168, 2.982, 16.594], [9.07, 5.682, 18.893], [5.893, 8.257, 15.62], [1.377, 10.342, 17.712], [6.487, 6.461, 15.299], [9.776, 7.95, 17.804], [0.728, 8.422, 14.271], [5.74, 4.915, 16.016], [2.476, 7.032, 14.434], [2.167, 6.232, 16.493], [3.663, 10.3, 15.847], [7.182, 6.665, 17.194], [4.139, 2.307, 15.375]]}, "run_times": ["melt and quench of 2 cells with the learned potential PET-MAD, 64 runs (172 atoms): 3,466 to 6,627 s each on 4 vCPUs (AMD EPYC, Intel Xeon).", "r²SCAN relaxation, 128 runs (172 atoms): 137 to 808 s each on 16 vCPUs (AMD EPYC, Intel Xeon).", "HSE06 single point, 4 runs (172 atoms): 474 to 618 s each on 16 vCPUs (AMD EPYC)."]}